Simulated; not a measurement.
{"formula": "Ca3Fe2TiO8", "space_group": "P2_1", "property": "infrared spectrum", "method": {"name": "r²SCAN+U (U = 2.5 eV on Fe and 1.4 eV on Ti), from the harmonic vibrations at Γ and the Born charges, with those charges from Berry phases, and with the electronic permittivity in HSE06", "program": "dft", "known_error": "In our tests of r²SCAN on 200 measured infrared and Raman lines of 41 crystals, half of the frequencies were within 1.6% and nine in ten within 7%, soft ones worst, but no intensity was compared with a measurement; none of those tests was on a magnet."}, "notes": ["In our tests HSE06's electronic permittivity was 5% below the measured one in MnO, and 7 to 25% below PBEsol+U's in four oxides.", "By symmetry, the optical modes are 41A + 40B, seen in both Raman and infrared spectra.", "Only a few kinds of bond are examined in naming a mode's motion, so it may also stretch others.", "The lines are at their harmonic, transverse frequencies. Stability away from Γ wasn't calculated. Intensities are areas, averaged over directions and for a mole of the formula as it's written. A relative one has the largest as 100. Brackets give the direction of the field that is absorbed. Only the main shares of the kinetic energy are given.", "The remaining notes are on the crystal's structure and ground state.", "In our tests on oxides, the gap in r²SCAN with a U missed measured ones by 0.5 eV on average, and was about as often too wide as too narrow.", "r²SCAN+U can choose the wrong magnetic order, or give one to a crystal that really has none."], "caution": "The crystal's structure or ground state is in some doubt; see the notes after the results.", "values": {"infrared_active_lines": 81, "strongest_line_cm-1": 625, "its_intensity_km_per_mol": 1625, "total_intensity_km_per_mol": 16107, "highest_polar_longitudinal_frequency_cm-1": 798, "lines": [{"frequency_cm-1": 96, "symmetry": "B (⊥ b)", "relative_intensity": 3, "raman_active": true, "kinetic_energy": "Ca 52%, O 26%"}, {"frequency_cm-1": 99, "symmetry": "A (∥ b)", "relative_intensity": 0, "raman_active": true, "kinetic_energy": "Ca 40%, O 35%"}, {"frequency_cm-1": 110, "symmetry": "A (∥ b)", "relative_intensity": 0, "raman_active": true, "kinetic_energy": "Ca 55%, O 38%"}, {"frequency_cm-1": 125, "symmetry": "A (∥ b)", "relative_intensity": 15, "raman_active": true, "kinetic_energy": "Fe 44%, Ca 29%, O 22%"}, {"frequency_cm-1": 125, "symmetry": "B (⊥ b)", "relative_intensity": 0, "raman_active": true, "kinetic_energy": "Ca 52%, Fe 25%, O 17%"}, {"frequency_cm-1": 137, "symmetry": "B (⊥ b)", "relative_intensity": 2, "raman_active": true, "kinetic_energy": "Ca 44%, O 25%, Fe 24%"}, {"frequency_cm-1": 140, "symmetry": "A (∥ b)", "relative_intensity": 0, "raman_active": true, "kinetic_energy": "Ca 74%"}, {"frequency_cm-1": 143, "symmetry": "B (⊥ b)", "relative_intensity": 2, "raman_active": true, "kinetic_energy": "O 60%, Fe 17%"}, {"frequency_cm-1": 151, "symmetry": "A (∥ b)", "relative_intensity": 0, "raman_active": true, "kinetic_energy": "Ca 47%, Fe 27%, O 19%"}, {"frequency_cm-1": 164, "symmetry": "B (⊥ b)", "relative_intensity": 10, "raman_active": true, "kinetic_energy": "O 54%, Ca 42%"}, {"frequency_cm-1": 165, "symmetry": "A (∥ b)", "relative_intensity": 0, "raman_active": true, "kinetic_energy": "Ca 40%, O 36%, Fe 23%"}, {"frequency_cm-1": 169, "symmetry": "A (∥ b)", "relative_intensity": 0, "raman_active": true, "kinetic_energy": "Ca 45%, Fe 30%"}, {"frequency_cm-1": 182, "symmetry": "B (⊥ b)", "relative_intensity": 3, "raman_active": true, "kinetic_energy": "O 36%, Fe 34%, Ca 20%"}, {"frequency_cm-1": 188, "symmetry": "A (∥ b)", "relative_intensity": 15, "raman_active": true, "kinetic_energy": "Fe 38%, Ca 33%, O 24%"}, {"frequency_cm-1": 188, "symmetry": "B (⊥ b)", "relative_intensity": 15, "raman_active": true, "kinetic_energy": "Ca 81%"}, {"frequency_cm-1": 193, "symmetry": "A (∥ b)", "relative_intensity": 26, "raman_active": true, "kinetic_energy": "Ca 45%, O 27%, Fe 23%"}, {"frequency_cm-1": 194, "symmetry": "B (⊥ b)", "relative_intensity": 10, "raman_active": true, "kinetic_energy": "Ca 54%, O 23%, Fe 20%"}, {"frequency_cm-1": 195, "symmetry": "B (⊥ b)", "relative_intensity": 9, "raman_active": true, "kinetic_energy": "Ca 36%, O 36%, Fe 25%"}, {"frequency_cm-1": 207, "symmetry": "A (∥ b)", "relative_intensity": 0, "raman_active": true, "kinetic_energy": "O 39%, Ca 32%, Fe 23%"}, {"frequency_cm-1": 209, "symmetry": "B (⊥ b)", "relative_intensity": 34, "raman_active": true, "kinetic_energy": "O 53%, Ca 34%"}, {"frequency_cm-1": 214, "symmetry": "A (∥ b)", "relative_intensity": 0, "raman_active": true, "kinetic_energy": "Fe 38%, O 31%, Ca 29%"}, {"frequency_cm-1": 216, "symmetry": "A (∥ b)", "relative_intensity": 0, "raman_active": true, "kinetic_energy": "Ca 37%, O 32%, Ti 24%"}, {"frequency_cm-1": 217, "symmetry": "B (⊥ b)", "relative_intensity": 18, "raman_active": true, "kinetic_energy": "Ca 44%, Fe 28%, O 22%"}, {"frequency_cm-1": 220, "symmetry": "B (⊥ b)", "relative_intensity": 0, "raman_active": true, "kinetic_energy": "Ca 46%, O 29%, Fe 21%"}, {"frequency_cm-1": 225, "symmetry": "A (∥ b)", "relative_intensity": 1, "raman_active": true, "kinetic_energy": "Ca 48%, O 31%, Fe 15%"}, {"frequency_cm-1": 228, "symmetry": "A (∥ b)", "relative_intensity": 3, "raman_active": true, "kinetic_energy": "Ca 39%, O 36%, Fe 17%"}, {"frequency_cm-1": 230, "symmetry": "B (⊥ b)", "relative_intensity": 9, "raman_active": true, "kinetic_energy": "Ca 40%, Fe 25%, O 21%"}, {"frequency_cm-1": 235, "symmetry": "A (∥ b)", "relative_intensity": 37, "raman_active": true, "kinetic_energy": "O 47%, Ca 28%"}, {"frequency_cm-1": 245, "symmetry": "B (⊥ b)", "relative_intensity": 9, "raman_active": true, "kinetic_energy": "O 36%, Fe 31%, Ca 25%"}, {"frequency_cm-1": 245, "symmetry": "A (∥ b)", "relative_intensity": 41, "raman_active": true, "kinetic_energy": "O 53%, Fe 27%, Ca 16%"}, {"frequency_cm-1": 256, "symmetry": "B (⊥ b)", "relative_intensity": 42, "raman_active": true, "kinetic_energy": "O 38%, Ca 35%, Fe 17%"}, {"frequency_cm-1": 256, "symmetry": "A (∥ b)", "relative_intensity": 9, "raman_active": true, "kinetic_energy": "O 74%, Fe 19%"}, {"frequency_cm-1": 259, "symmetry": "A (∥ b)", "relative_intensity": 27, "raman_active": true, "kinetic_energy": "O 39%, Ca 28%, Fe 24%"}, {"frequency_cm-1": 269, "symmetry": "B (⊥ b)", "relative_intensity": 19, "raman_active": true, "kinetic_energy": "O 51%, Ca 31%"}, {"frequency_cm-1": 271, "symmetry": "B (⊥ b)", "relative_intensity": 29, "raman_active": true, "kinetic_energy": "O 39%, Ca 34%, Fe 22%"}, {"frequency_cm-1": 277, "symmetry": "A (∥ b)", "relative_intensity": 25, "raman_active": true, "kinetic_energy": "O 70%, Ca 21%"}, {"frequency_cm-1": 282, "symmetry": "A (∥ b)", "relative_intensity": 1, "raman_active": true, "kinetic_energy": "O 77%, Ca 16%"}, {"frequency_cm-1": 285, "symmetry": "B (⊥ b)", "relative_intensity": 31, "raman_active": true, "kinetic_energy": "Ca 45%, O 40%"}, {"frequency_cm-1": 290, "symmetry": "A (∥ b)", "relative_intensity": 2, "raman_active": true, "kinetic_energy": "Ca 51%, O 23%"}, {"frequency_cm-1": 303, "symmetry": "B (⊥ b)", "relative_intensity": 0, "raman_active": true, "kinetic_energy": "O 61%, Fe 19%"}, {"frequency_cm-1": 305, "symmetry": "A (∥ b)", "relative_intensity": 0, "raman_active": true, "kinetic_energy": "O 77%, Ca 17%"}, {"frequency_cm-1": 308, "symmetry": "B (⊥ b)", "relative_intensity": 49, "raman_active": true, "kinetic_energy": "O 54%, Fe 23%"}, {"frequency_cm-1": 318, "symmetry": "B (⊥ b)", "relative_intensity": 39, "raman_active": true, "kinetic_energy": "O 76%, Ca 19%"}, {"frequency_cm-1": 328, "symmetry": "B (⊥ b)", "relative_intensity": 21, "raman_active": true, "kinetic_energy": "O 83%"}, {"frequency_cm-1": 329, "symmetry": "A (∥ b)", "relative_intensity": 15, "raman_active": true, "kinetic_energy": "O 61%, Ca 26%"}, {"frequency_cm-1": 340, "symmetry": "A (∥ b)", "relative_intensity": 0, "raman_active": true, "kinetic_energy": "O 87%"}, {"frequency_cm-1": 343, "symmetry": "B (⊥ b)", "relative_intensity": 21, "raman_active": true, "kinetic_energy": "O 81%"}, {"frequency_cm-1": 353, "symmetry": "B (⊥ b)", "relative_intensity": 16, "raman_active": true, "kinetic_energy": "O 73%"}, {"frequency_cm-1": 356, "symmetry": "A (∥ b)", "relative_intensity": 1, "raman_active": true, "kinetic_energy": "O 80%"}, {"frequency_cm-1": 362, "symmetry": "B (⊥ b)", "relative_intensity": 13, "raman_active": true, "kinetic_energy": "O 83%"}, {"frequency_cm-1": 365, "symmetry": "A (∥ b)", "relative_intensity": 2, "raman_active": true, "kinetic_energy": "O 67%"}, {"frequency_cm-1": 384, "symmetry": "B (⊥ b)", "relative_intensity": 26, "raman_active": true, "kinetic_energy": "O 68%, Ti 18%"}, {"frequency_cm-1": 388, "symmetry": "A (∥ b)", "relative_intensity": 6, "raman_active": true, "kinetic_energy": "O 70%, Fe 21%"}, {"frequency_cm-1": 389, "symmetry": "A (∥ b)", "relative_intensity": 10, "raman_active": true, "kinetic_energy": "O 67%"}, {"frequency_cm-1": 404, "symmetry": "B (⊥ b)", "relative_intensity": 12, "raman_active": true, "kinetic_energy": "Ti 43%, O 25%, Fe 17%"}, {"frequency_cm-1": 410, "symmetry": "B (⊥ b)", "relative_intensity": 9, "raman_active": true, "kinetic_energy": "O 82%"}, {"frequency_cm-1": 411, "symmetry": "A (∥ b)", "relative_intensity": 0, "raman_active": true, "kinetic_energy": "O 65%, Ti 19%"}, {"frequency_cm-1": 420, "symmetry": "A (∥ b)", "relative_intensity": 6, "raman_active": true, "kinetic_energy": "O 70%, Ti 16%"}, {"frequency_cm-1": 435, "symmetry": "B (⊥ b)", "relative_intensity": 2, "raman_active": true, "kinetic_energy": "O 75%, Fe 23%"}, {"frequency_cm-1": 441, "symmetry": "B (⊥ b)", "relative_intensity": 4, "raman_active": true, "kinetic_energy": "O 61%, Ti 20%"}, {"frequency_cm-1": 451, "symmetry": "B (⊥ b)", "relative_intensity": 8, "raman_active": true, "kinetic_energy": "O 65%, Ti 21%"}, {"frequency_cm-1": 452, "symmetry": "A (∥ b)", "relative_intensity": 2, "raman_active": true, "kinetic_energy": "O 52%, Ti 27%"}, {"frequency_cm-1": 466, "symmetry": "B (⊥ b)", "relative_intensity": 0, "raman_active": true, "kinetic_energy": "O 91%", "motion": "stretches Fe–O and Ti–O"}, {"frequency_cm-1": 477, "symmetry": "A (∥ b)", "relative_intensity": 0, "raman_active": true, "kinetic_energy": "O 94%"}, {"frequency_cm-1": 486, "symmetry": "A (∥ b)", "relative_intensity": 0, "raman_active": true, "kinetic_energy": "O 90%"}, {"frequency_cm-1": 489, "symmetry": "A (∥ b)", "relative_intensity": 0, "raman_active": true, "kinetic_energy": "O 86%"}, {"frequency_cm-1": 498, "symmetry": "B (⊥ b)", "relative_intensity": 5, "raman_active": true, "kinetic_energy": "O 98%"}, {"frequency_cm-1": 524, "symmetry": "B (⊥ b)", "relative_intensity": 0, "raman_active": true, "kinetic_energy": "O 92%", "motion": "stretches Ti–O and Fe–O"}, {"frequency_cm-1": 527, "symmetry": "A (∥ b)", "relative_intensity": 56, "raman_active": true, "kinetic_energy": "O 94%", "motion": "stretches Ti–O and Fe–O"}, {"frequency_cm-1": 535, "symmetry": "A (∥ b)", "relative_intensity": 0, "raman_active": true, "kinetic_energy": "O 95%", "motion": "stretches Ti–O and Fe–O"}, {"frequency_cm-1": 544, "symmetry": "B (⊥ b)", "relative_intensity": 69, "raman_active": true, "kinetic_energy": "O 96%", "motion": "stretches Fe–O and Ti–O"}, {"frequency_cm-1": 565, "symmetry": "A (∥ b)", "relative_intensity": 30, "raman_active": true, "kinetic_energy": "O 88%", "motion": "stretches Fe–O"}, {"frequency_cm-1": 573, "symmetry": "B (⊥ b)", "relative_intensity": 3, "raman_active": true, "kinetic_energy": "O 87%", "motion": "stretches Fe–O"}, {"frequency_cm-1": 589, "symmetry": "A (∥ b)", "relative_intensity": 0, "raman_active": true, "kinetic_energy": "O 78%, Ti 18%", "motion": "stretches Ti–O"}, {"frequency_cm-1": 608, "symmetry": "A (∥ b)", "relative_intensity": 0, "raman_active": true, "kinetic_energy": "O 79%, Fe 19%", "motion": "stretches Fe–O"}, {"frequency_cm-1": 625, "symmetry": "B (⊥ b)", "relative_intensity": 100, "raman_active": true, "kinetic_energy": "O 85%", "motion": "stretches Fe–O"}, {"frequency_cm-1": 679, "symmetry": "B (⊥ b)", "relative_intensity": 0, "raman_active": true, "kinetic_energy": "O 99%", "motion": "stretches Fe–O"}, {"frequency_cm-1": 694, "symmetry": "A (∥ b)", "relative_intensity": 1, "raman_active": true, "kinetic_energy": "O 92%", "motion": "stretches Fe–O"}, {"frequency_cm-1": 741, "symmetry": "B (⊥ b)", "relative_intensity": 4, "raman_active": true, "kinetic_energy": "O 98%", "motion": "stretches Fe–O and Ti–O"}, {"frequency_cm-1": 767, "symmetry": "B (⊥ b)", "relative_intensity": 7, "raman_active": true, "kinetic_energy": "O 86%", "motion": "stretches Fe–O and Ti–O"}, {"frequency_cm-1": 775, "symmetry": "A (∥ b)", "relative_intensity": 0, "raman_active": true, "kinetic_energy": "O 97%", "motion": "stretches Fe–O and Ti–O"}]}, "structure": {"cell": {"a": 5.52, "b": 5.467, "c": 11.162, "beta": 90.06}, "sites": [["Ca", "2a", 0.2268, -0.0006, 0.1864], ["Ca", "2a", 0.2272, 0, 0.8137], ["Ca", "2a", 0.2287, 0.0655, 0.4993], ["Fe", "2a", 0.2564, 0.531, 0.3283], ["Fe", "2a", 0.3129, 0.4767, 0.9995], ["Ti", "2a", 0.2654, 0.5305, 0.6641], ["O", "2a", 0.0196, 0.8103, 0.3534], ["O", "2a", 0.0295, 0.8042, 0.6457], ["O", "2a", 0.1725, 0.5631, 0.8548], ["O", "2a", 0.1739, 0.5617, 0.1447], ["O", "2a", 0.3394, 0.5133, 0.5022], ["O", "2a", 0.3766, 0.1324, 0.0002], ["O", "2a", 0.4694, 0.2596, 0.7043], ["O", "2a", 0.4767, 0.2526, 0.2968]], "relaxed_in": "r²SCAN+U (U = 2.5 eV on Fe and 1.4 eV on Ti)", "starting_structure": "a calculated one from the Materials Project"}, "ground_state": {"method": "r²SCAN+U", "program": "dft", "energy_above_hull_meV_per_atom": 9, "magnetic_order": "antiferromagnetic"}, "notes_on_the_results": {"notes": ["The Born charges, as means over directions and each element's atoms, are 2.43 for Ca, 3.63 for Fe, 5.83 for Ti and −2.55 for O. A line's dipole needn't follow from the mean Born charges, since their principal values run from 2.28 to 4.58 for Fe and from −4.43 to −1.60 for O.", "The remaining notes are on the crystal's structure and ground state.", "In rougher runs, whose k-points may differ, another magnetic order lies only 2.7 meV per Fe above the one that is given, and has a gap in r²SCAN+U that is about 0.4 eV narrower."]}, "run_times": {"this_property": ["r²SCAN+U finite-difference Γ-point phonons with their ground state (56 atoms, 24 k-points, spin-polarised): 2.6 h on 16 vCPUs (Intel Xeon).", "r²SCAN+U single point with Berry-phase polarisation, 85 runs (56 atoms, 54 k-points, spin-polarised): 1.7 to 5.5 min each on 16 vCPUs, summing to 4.6 h.", "HSE06 single point (56 atoms, 8 k-points, spin-polarised): 4.6 min on 16 vCPUs (Intel Xeon).", "HSE06 DFPT permittivity and Born charges with their ground state (56 atoms, 8 k-points, further k-points of its own for the field's response, spin-polarised): 25 min on 32 vCPUs (Intel Xeon).", "Together these used 130 vCPU-hours."]}}